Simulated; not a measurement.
{"formula": "Ca4PtAg", "space_group": "P4/mmm", "property": "plasma frequency and Fermi velocity", "method": {"name": "r²SCAN", "program": "The DFT code and BoltzTraP2 26.3.1", "known_error": "In our tests on 28 metals, its plasma frequencies missed the measured ones by 13% in the median and were mostly too high, most of all in the magnets Fe and FeSn, at 1.7 and 2.6 times the measured."}, "notes": ["BoltzTraP2 interpolated the bands from 126 irreducible k-points. The sums over the Fermi surface are at 300 K, without spin–orbit coupling. The plasma frequency is Drude's, unscreened. All electrons are taken to have one mean free path λ, which isn't calculated. Correlations that make electrons heavier are left out."], "values": {"plasma_frequency_eV": 3.5, "rms_fermi_velocity_1e5_m_per_s": 5.71, "resistivity_times_mean_free_path_1e-16_ohm_m2": 23.5, "lowest_plasma_frequency_eV": 3.42, "highest_plasma_frequency_eV": 3.64, "resistivity_times_mean_free_path_along_best_axis_1e-16_ohm_m2": 21.9, "resistivity_times_mean_free_path_along_worst_axis_1e-16_ohm_m2": 24.4}, "structure": {"cell": {"a": 5.027, "c": 7.182}, "sites": [["Ca", "4i", 0, 0.5, 0.2368], ["Pt", "1a", 0, 0, 0], ["Ag", "1d", 0.5, 0.5, 0.5]], "relaxed_in": "r²SCAN", "starting_structure": "a calculated one from the Alexandria database"}, "ground_state": {"method": "r²SCAN", "program": "dft", "energy_above_hull_meV_per_atom": 79, "magnetic_order": "none"}, "notes_on_the_results": {"notes": ["The plasma frequency is 3.42 eV in the ab plane and 3.64 along c, with a root mean square of 3.50. On their own k-mesh, these sums have 0.43 states per eV and atom at the Fermi level.", "The resistivity times λ is 24.4 × 10⁻¹⁶ Ω m² in the ab plane and 21.9 along c, with a harmonic mean of 23.5."]}, "run_times": {"this_property": ["r²SCAN single point with band energies, 2 runs (6 atoms, 256 k-points): 9 s (bands at 126 k-points) and 20 s (bands at 50 k-points) on 4 vCPUs.", "r²SCAN single point with band energies (6 atoms, 256 k-points, bands at 320 k-points): 15 s on 16 vCPUs (AMD EPYC).", "BoltzTraP2, band interpolation and Boltzmann transport, 2 runs (6 atoms, 5 bands): 3 s (126 irreducible k-points) and 4 s (50 irreducible k-points) on 4 vCPUs (Intel Xeon).", "Together these used 6.4 vCPU-minutes."]}}